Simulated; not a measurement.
{"material": "Cu₃Au(111) on PbWO₄(101) (scheelite structure)", "family": "metal films on oxides and halides", "design": {"metal": "Cu3Au(111)", "substrate": "PbWO4(101)"}, "interface": "Cu₃Au(111) on PbWO₄(101) (scheelite structure)", "metal_structure": "L1₂", "model": "A clean film on a clean face, at 0 K. It is strained to a common cell with at least six of its atoms to a layer, and never to a smaller one or a multiple of that, even where the two lattices match, so it usually meets the face at many different sites. The work of adhesion is the work to part them, or twice the metal's surface energy if that is less. The contact angle follows from it by the Young–Dupré equation.", "method": "r²SCAN+rVV10 with PAW at 450 eV, in the DFT code. The learned potential PET-MAD searched for the face's reconstruction and the film's placing, and DFT relaxed the lowest that it found, with the ceramic's lower half held and the film's outer layers rigid. There is no dipole correction. Each material's crystal and surface energy, and an insulator's band edges, were calculated once beforehand, and aren't among this design's timed runs.", "check_against_measurements": {"summary": "The work of adhesion was compared with published wetting, mostly read at second hand (Harding 1970, Ogino 1973, Li 1992, Gladkikh 2015, and others). Nearly all is of liquid drops, whose works were divided by 0.78, the median ratio of the liquids' measured tensions to the calculated surface energies. On 46 pairs, changes were 0.73 J/m² off, against 0.84 for predicting none, but changes of substrate alone were no better than predicting none, and Fe, Co and Ni on silica came out about 1 J/m² too low. So the least change is supported only for a change of metal. A single contact angle, fitted to all pairs, does better, at 0.60. Pairs that reacted in the laboratory were left out, though some are allowed here, such as Ti on MgO. The angle was not scored, and the height and the barrier are unchecked. Three pairs that were found later, on Y₂O₃ and BaTiO₃, were missed by 0.4 to 0.6 J/m², and leave those figures nearly as they are. Only 16 of the listed crystals were compared, so the rest are unchecked, as are films of Sb, Bi and compounds.", "properties": {"work of adhesion": {"bar": "missed, with an error in a change of 0.73 J/m² where at most 0.45 was allowed, and 73% of signs right where 80% were needed", "least_change_taken_as_resolved": "0.8 J/m²"}}, "failed": {"a work of adhesion's change between two substrates": "an error in a change of 0.68 J/m², against a bar of 0.45 and 0.60 for predicting no change"}}, "warnings": ["There is no Hubbard U, and no spin unless the metal is a magnet, so electrons that pass to the oxide's cations are poorly described.", "There is no spin–orbit coupling, which weakens the bonds of metallic bismuth, and lowers the conduction edge of a compound of lead or bismuth.", "The film is perfectly ordered, and none of its elements is let gather at a face. Its contact angle is only formal."], "work_of_adhesion_J_per_m2": 0.59, "work_to_part_J_per_m2": 0.59, "work_to_part_before_sides_relax_J_per_m2": 0.7, "work_to_part_by_PET_MAD_J_per_m2": 0.32, "contact_angle_degrees": 130, "metal_surface_energy_J_per_m2": 1.63, "ceramic_surface_energy_mean_of_both_faces_J_per_m2": 0.5, "first_layer_above_highest_ceramic_atom_angstrom": 2.25, "first_layer_to_nearest_ceramic_atom": {"Au–Pb": {"least_angstrom": 2.92, "mean_angstrom": 3.42}, "Au–O": {"least_angstrom": 2.53, "mean_angstrom": 3.18}, "Au–W": {"least_angstrom": 3.76, "mean_angstrom": 4.28}, "Cu–Pb": {"least_angstrom": 2.72, "mean_angstrom": 3.56}, "Cu–O": {"least_angstrom": 2.09, "mean_angstrom": 3.17}, "Cu–W": {"least_angstrom": 3.47, "mean_angstrom": 4.37}}, "in_the_top_angstrom_of_a_cell_of_the_bare_face": "3 O and 1 Pb", "area_angstrom2": 143.1, "film_principal_strains": [0.0376, -0.0391], "angle_as_laid_between_film_shortest_in_plane_bond_and_face_shortest_repeat_degrees": 0.0, "k_mesh": [5, 1, 1], "electron_barrier_with_HSE06_edges_eV": 2.06, "ceramic_HSE06_gap_on_its_mesh_eV": 4.36, "barrier_range_over_the_middle_atoms_eV": 0.32, "barrier_definition": "The bulk's HSE06 conduction edge, lined up on the electrostatic potential at the slab's middle atoms, less the slab's r²SCAN+rVV10 Fermi level. The range is the span of those atoms' line-ups. That span is between single sites of a thin, relaxed slab, and isn't the mean's error. In 173 test designs the innermost atoms alone moved the mean by at most about 0.25 eV.", "bulk_HSE06_and_r2SCAN_edges_seconds_on_16_CPUs": 376, "crystals": ["PbWO₄ is indexed in I41/a, with a = 5.452 Å, c = 11.933 Å, as DFT relaxed it. It started from the Crystallography Open Database's entry 9009813, which PET-MAD relaxed first.", "Cu₃Au is indexed in Pm-3m, with a = 3.716 Å, as DFT relaxed it. It started from the Crystallography Open Database's entry 9013496, which PET-MAD relaxed first."], "structure_relaxed_by_PET_MAD": {"cell_angstrom": [[2.092, 5.035, 0.0], [-24.23, 10.07, 0.0], [0.0, 0.0, 28.563]], "elements": ["Pb", "Pb", "Pb", "Pb", "O", "O", "O", "O", "O", "O", "O", "O", "O", "O", "O", "O", "W", "W", "W", "W", "O", "O", "O", "O", "O", "O", "O", "O", "W", "W", "W", "W", "O", "O", "O", "O", "O", "O", "O", "O", "O", "O", "O", "O", "Pb", "Pb", "Pb", "Pb", "Pb", "Pb", "Pb", "Pb", "O", "O", "O", "O", "O", "O", "O", "O", "O", "O", "O", "O", "W", "W", "W", "W", "O", "O", "O", "O", "O", "O", "O", "O", "W", "W", "W", "W", "O", "O", "O", "O", "O", "O", "O", "O", "O", "O", "O", "O", "Pb", "Pb", "Pb", "Pb", "Cu", "Cu", "Cu", "Cu", "Cu", "Cu", "Cu", "Cu", "Cu", "Cu", "Cu", "Cu", "Cu", "Cu", "Cu", "Cu", "Cu", "Cu", "Au", "Au", "Au", "Au", "Au", "Au", "Cu", "Cu", "Cu", "Cu", "Cu", "Cu", "Cu", "Cu", "Cu", "Cu", "Cu", "Cu", "Cu", "Cu", "Cu", "Cu", "Cu", "Cu", "Au", "Au", "Au", "Au", "Au", "Au", "Cu", "Cu", "Cu", "Cu", "Cu", "Cu", "Cu", "Cu", "Cu", "Cu", "Cu", "Cu", "Cu", "Cu", "Cu", "Cu", "Cu", "Cu", "Au", "Au", "Au", "Au", "Au", "Au", "Cu", "Cu", "Cu", "Cu", "Cu", "Cu", "Cu", "Cu", "Cu", "Cu", "Cu", "Cu", "Cu", "Cu", "Cu", "Cu", "Cu", "Cu", "Au", "Au", "Au", "Au", "Au", "Au"], "positions_angstrom": [[-4.394, 4.64, 5.634], [-9.405, 9.675, 5.634], [-16.508, 9.675, 5.634], [-21.519, 14.71, 5.634], [0.214, 3.898, 5.5], [-6.89, 3.898, 5.5], [-11.901, 8.933, 5.5], [-19.004, 8.933, 5.5], [-2.516, 3.131, 6.036], [-7.527, 8.166, 6.036], [-14.631, 8.166, 6.036], [-19.642, 13.201, 6.036], [-2.346, 5.927, 6.412], [-9.449, 5.927, 6.412], [-14.46, 10.962, 6.412], [-21.564, 10.962, 6.412], [-0.858, 3.158, 6.676], [-5.869, 8.193, 6.676], [-12.973, 8.193, 6.676], [-17.984, 13.228, 6.676], [-0.282, 1.444, 6.914], [-5.293, 6.478, 6.914], [-12.396, 6.478, 6.914], [-17.408, 11.513, 6.914], [-4.953, 3.486, 7.589], [-9.964, 8.52, 7.589], [-17.068, 8.52, 7.589], [-22.079, 13.555, 7.589], [-2.28, 6.827, 7.921], [-9.384, 6.827, 7.921], [-14.395, 11.862, 7.921], [-21.498, 11.862, 7.921], [-0.746, 4.036, 8.24], [-7.85, 4.036, 8.24], [-12.861, 9.071, 8.24], [-19.964, 9.071, 8.24], [-2.745, 1.899, 8.644], [-7.756, 6.934, 8.644], [-14.86, 6.934, 8.644], [-19.871, 11.968, 8.644], [-3.301, 5.908, 9.067], [-10.404, 5.908, 9.067], [-15.416, 10.943, 9.067], [-22.519, 10.943, 9.067], [1.266, 5.378, 9.182], [-5.837, 5.378, 9.182], [-10.848, 10.413, 9.182], [-17.952, 10.413, 9.182], [-2.186, 3.955, 10.425], [-9.317, 3.884, 10.407], [-14.31, 8.952, 10.384], [-21.434, 8.934, 10.367], [-4.749, 3.324, 10.546], [-9.774, 8.293, 10.582], [-16.894, 8.317, 10.55], [-21.924, 13.353, 10.519], [-0.35, 2.284, 11.006], [-5.337, 7.32, 10.97], [-12.424, 7.303, 10.905], [-17.48, 12.308, 10.956], [-0.214, 5.22, 11.558], [-7.31, 5.094, 11.518], [-12.364, 10.194, 11.485], [-19.418, 10.16, 11.348], [-5.796, 2.442, 11.683], [-10.823, 7.409, 11.711], [-17.938, 7.418, 11.673], [-22.928, 12.473, 11.694], [-3.08, 5.82, 12.017], [-10.142, 5.761, 12.048], [-15.196, 10.806, 12.029], [-22.312, 10.8, 12.003], [-2.65, 2.855, 12.718], [-7.861, 7.646, 12.77], [-14.811, 7.791, 12.657], [-19.92, 12.751, 12.648], [-2.105, 1.168, 13.031], [-7.285, 5.974, 13.07], [-14.233, 6.123, 12.97], [-19.34, 11.063, 12.893], [1.399, 3.336, 13.199], [-5.71, 3.321, 13.226], [-10.779, 8.386, 13.198], [-17.892, 8.322, 13.202], [-0.441, 1.174, 13.657], [-5.63, 6.114, 13.686], [-12.524, 6.209, 13.449], [-17.698, 11.123, 13.584], [-1.03, 5.614, 14.382], [-8.278, 5.169, 14.342], [-13.057, 10.555, 14.385], [-20.393, 10.288, 14.082], [-3.8, 4.601, 14.0], [-10.925, 4.488, 13.988], [-15.98, 9.548, 13.943], [-22.954, 9.543, 13.966], [-8.924, 9.309, 16.713], [-30.122, 15.203, 16.67], [-16.964, 12.685, 16.646], [-14.016, 8.439, 16.67], [-25.052, 16.008, 16.374], [-22.063, 11.831, 16.688], [-11.38, 8.924, 16.654], [-32.617, 14.882, 16.367], [-19.452, 12.31, 16.688], [-16.465, 8.076, 16.694], [-27.54, 15.638, 16.721], [-24.542, 11.447, 16.593], [-9.892, 6.958, 16.681], [-29.034, 17.833, 16.642], [-17.971, 10.292, 16.676], [-12.891, 11.02, 16.361], [-26.055, 13.593, 16.658], [-20.963, 14.463, 16.711], [-12.42, 6.436, 16.562], [-31.555, 17.379, 16.563], [-20.492, 9.786, 16.576], [-15.437, 10.632, 16.635], [-28.603, 13.112, 16.587], [-23.493, 13.943, 16.559], [-11.349, 7.443, 18.775], [-30.452, 18.4, 18.703], [-19.418, 10.8, 18.774], [-14.312, 11.642, 18.766], [-27.494, 14.142, 18.785], [-22.42, 14.991, 18.76], [-13.894, 7.01, 18.726], [-8.754, 7.86, 18.8], [-21.94, 10.379, 18.786], [-16.862, 11.234, 18.794], [-30.013, 13.737, 18.782], [-24.962, 14.586, 18.718], [-10.282, 9.983, 18.774], [-31.527, 15.825, 18.719], [-18.367, 13.343, 18.752], [-15.364, 9.134, 18.789], [-26.44, 16.664, 18.759], [-23.479, 12.483, 18.763], [-12.829, 9.571, 18.726], [-9.813, 5.356, 18.739], [-20.919, 12.898, 18.792], [-17.914, 8.71, 18.777], [-28.996, 16.272, 18.787], [-26.022, 12.021, 18.713], [-11.713, 10.561, 20.917], [-32.95, 16.435, 20.917], [-19.789, 13.918, 20.917], [-16.797, 9.722, 20.917], [-27.866, 17.274, 20.917], [-24.874, 13.079, 20.917], [-11.263, 5.946, 20.917], [-30.408, 16.855, 20.917], [-19.34, 9.303, 20.917], [-14.255, 10.142, 20.917], [-27.416, 12.659, 20.917], [-22.332, 13.498, 20.917], [-12.759, 8.044, 20.917], [-31.904, 18.953, 20.917], [-20.836, 11.401, 20.917], [-15.751, 12.24, 20.917], [-28.912, 14.757, 20.917], [-23.828, 15.596, 20.917], [-10.217, 8.464, 20.917], [-31.454, 14.338, 20.917], [-18.293, 11.82, 20.917], [-15.301, 7.624, 20.917], [-26.37, 15.177, 20.917], [-23.378, 10.981, 20.917], [-9.021, 9.442, 23.063], [-30.258, 15.316, 23.063], [-17.097, 12.799, 23.063], [-14.105, 8.603, 23.063], [-25.174, 16.156, 23.063], [-22.182, 11.96, 23.063], [-11.563, 9.023, 23.063], [-32.8, 14.897, 23.063], [-19.639, 12.38, 23.063], [-16.647, 8.184, 23.063], [-27.716, 15.736, 23.063], [-24.724, 11.54, 23.063], [-10.067, 6.925, 23.063], [-29.212, 17.834, 23.063], [-18.143, 10.282, 23.063], [-13.059, 11.121, 23.063], [-26.22, 13.638, 23.063], [-21.135, 14.477, 23.063], [-12.609, 6.506, 23.063], [-31.754, 17.414, 23.063], [-20.686, 9.862, 23.063], [-15.601, 10.701, 23.063], [-28.762, 13.219, 23.063], [-23.678, 14.058, 23.063]]}, "structure_relaxed_by_DFT": {"cell_angstrom": [[2.092, 5.035, 0.0], [-24.23, 10.07, 0.0], [0.0, 0.0, 28.563]], "elements": ["Pb", "Pb", "Pb", "Pb", "O", "O", "O", "O", "O", "O", "O", "O", "O", "O", "O", "O", "W", "W", "W", "W", "O", "O", "O", "O", "O", "O", "O", "O", "W", "W", "W", "W", "O", "O", "O", "O", "O", "O", "O", "O", "O", "O", "O", "O", "Pb", "Pb", "Pb", "Pb", "Pb", "Pb", "Pb", "Pb", "O", "O", "O", "O", "O", "O", "O", "O", "O", "O", "O", "O", "W", "W", "W", "W", "O", "O", "O", "O", "O", "O", "O", "O", "W", "W", "W", "W", "O", "O", "O", "O", "O", "O", "O", "O", "O", "O", "O", "O", "Pb", "Pb", "Pb", "Pb", "Cu", "Cu", "Cu", "Cu", "Cu", "Cu", "Cu", "Cu", "Cu", "Cu", "Cu", "Cu", "Cu", "Cu", "Cu", "Cu", "Cu", "Cu", "Au", "Au", "Au", "Au", "Au", "Au", "Cu", "Cu", "Cu", "Cu", "Cu", "Cu", "Cu", "Cu", "Cu", "Cu", "Cu", "Cu", "Cu", "Cu", "Cu", "Cu", "Cu", "Cu", "Au", "Au", "Au", "Au", "Au", "Au", "Cu", "Cu", "Cu", "Cu", "Cu", "Cu", "Cu", "Cu", "Cu", "Cu", "Cu", "Cu", "Cu", "Cu", "Cu", "Cu", "Cu", "Cu", "Au", "Au", "Au", "Au", "Au", "Au", "Cu", "Cu", "Cu", "Cu", "Cu", "Cu", "Cu", "Cu", "Cu", "Cu", "Cu", "Cu", "Cu", "Cu", "Cu", "Cu", "Cu", "Cu", "Au", "Au", "Au", "Au", "Au", "Au"], "positions_angstrom": [[-4.394, 4.64, 5.634], [-9.405, 9.675, 5.634], [-16.508, 9.675, 5.634], [-21.519, 14.71, 5.634], [0.214, 3.898, 5.5], [-6.89, 3.898, 5.5], [-11.901, 8.933, 5.5], [-19.004, 8.933, 5.5], [-2.516, 3.131, 6.036], [-7.527, 8.166, 6.036], [-14.631, 8.166, 6.036], [-19.642, 13.201, 6.036], [-2.346, 5.927, 6.412], [-9.449, 5.927, 6.412], [-14.46, 10.962, 6.412], [-21.564, 10.962, 6.412], [-0.858, 3.158, 6.676], [-5.869, 8.193, 6.676], [-12.973, 8.193, 6.676], [-17.984, 13.228, 6.676], [-0.282, 1.444, 6.914], [-5.293, 6.478, 6.914], [-12.396, 6.478, 6.914], [-17.408, 11.513, 6.914], [-4.953, 3.486, 7.589], [-9.964, 8.52, 7.589], [-17.068, 8.52, 7.589], [-22.079, 13.555, 7.589], [-2.28, 6.827, 7.921], [-9.384, 6.827, 7.921], [-14.395, 11.862, 7.921], [-21.498, 11.862, 7.921], [-0.746, 4.036, 8.24], [-7.85, 4.036, 8.24], [-12.861, 9.071, 8.24], [-19.964, 9.071, 8.24], [-2.745, 1.899, 8.644], [-7.756, 6.934, 8.644], [-14.86, 6.934, 8.644], [-19.871, 11.968, 8.644], [-3.301, 5.908, 9.067], [-10.404, 5.908, 9.067], [-15.416, 10.943, 9.067], [-22.519, 10.943, 9.067], [1.266, 5.378, 9.182], [-5.837, 5.378, 9.182], [-10.848, 10.413, 9.182], [-17.952, 10.413, 9.182], [-2.197, 3.944, 10.432], [-9.319, 3.878, 10.422], [-14.306, 8.945, 10.4], [-21.434, 8.931, 10.376], [-4.765, 3.339, 10.511], [-9.787, 8.32, 10.542], [-16.901, 8.338, 10.526], [-21.931, 13.373, 10.494], [-0.35, 2.282, 10.954], [-5.345, 7.297, 10.942], [-12.43, 7.303, 10.874], [-17.475, 12.312, 10.926], [-0.213, 5.176, 11.494], [-7.317, 5.076, 11.476], [-12.352, 10.171, 11.428], [-19.416, 10.149, 11.317], [-5.801, 2.438, 11.65], [-10.826, 7.424, 11.677], [-17.937, 7.435, 11.656], [-22.938, 12.485, 11.665], [-3.05, 5.831, 11.976], [-10.127, 5.784, 11.999], [-15.168, 10.833, 12.002], [-22.292, 10.824, 11.966], [-2.693, 2.794, 12.686], [-7.867, 7.639, 12.723], [-14.83, 7.749, 12.644], [-19.931, 12.734, 12.612], [-2.123, 1.111, 12.989], [-7.297, 5.962, 13.033], [-14.235, 6.081, 12.937], [-19.338, 11.052, 12.868], [1.37, 3.353, 13.166], [-5.745, 3.316, 13.19], [-10.792, 8.395, 13.164], [-17.907, 8.351, 13.175], [-0.444, 1.172, 13.574], [-5.647, 6.103, 13.659], [-12.523, 6.199, 13.408], [-17.69, 11.143, 13.539], [-1.021, 5.508, 14.326], [-8.308, 5.165, 14.288], [-13.054, 10.454, 14.32], [-20.391, 10.268, 14.049], [-3.807, 4.572, 13.989], [-10.903, 4.498, 13.973], [-15.946, 9.563, 13.933], [-22.956, 9.565, 13.939], [-8.942, 9.315, 16.685], [-30.133, 15.22, 16.632], [-16.978, 12.688, 16.597], [-14.028, 8.442, 16.632], [-25.062, 16.023, 16.361], [-22.071, 11.838, 16.646], [-11.397, 8.931, 16.602], [-32.627, 14.883, 16.369], [-19.468, 12.316, 16.657], [-16.477, 8.079, 16.651], [-27.543, 15.656, 16.684], [-24.548, 11.451, 16.567], [-9.906, 6.958, 16.64], [-29.045, 17.834, 16.592], [-17.987, 10.294, 16.646], [-12.912, 11.043, 16.324], [-26.067, 13.6, 16.623], [-20.982, 14.465, 16.68], [-12.442, 6.435, 16.522], [-31.576, 17.388, 16.538], [-20.511, 9.789, 16.534], [-15.449, 10.631, 16.6], [-28.606, 13.136, 16.541], [-23.51, 13.954, 16.529], [-11.35, 7.449, 18.719], [-30.455, 18.402, 18.668], [-19.422, 10.796, 18.722], [-14.313, 11.644, 18.717], [-27.499, 14.145, 18.74], [-22.424, 14.991, 18.719], [-13.893, 7.006, 18.678], [-8.755, 7.855, 18.752], [-21.94, 10.376, 18.733], [-16.864, 11.23, 18.743], [-30.009, 13.736, 18.727], [-24.962, 14.583, 18.677], [-10.292, 9.976, 18.727], [-31.532, 15.82, 18.679], [-18.37, 13.34, 18.709], [-15.371, 9.132, 18.748], [-26.444, 16.666, 18.708], [-23.48, 12.48, 18.715], [-12.838, 9.565, 18.674], [-9.824, 5.359, 18.696], [-20.924, 12.894, 18.745], [-17.919, 8.707, 18.726], [-29.001, 16.275, 18.734], [-26.024, 12.027, 18.669], [-11.697, 10.549, 20.843], [-32.935, 16.423, 20.843], [-19.774, 13.905, 20.843], [-16.782, 9.71, 20.843], [-27.85, 17.262, 20.843], [-24.858, 13.066, 20.843], [-11.248, 5.933, 20.843], [-30.392, 16.842, 20.843], [-19.324, 9.29, 20.843], [-14.24, 10.129, 20.843], [-27.4, 12.647, 20.843], [-22.316, 13.486, 20.843], [-12.744, 8.031, 20.843], [-31.888, 18.94, 20.843], [-20.82, 11.388, 20.843], [-15.736, 12.227, 20.843], [-28.896, 14.744, 20.843], [-23.812, 15.584, 20.843], [-10.201, 8.451, 20.843], [-31.439, 14.325, 20.843], [-18.278, 11.807, 20.843], [-15.286, 7.612, 20.843], [-26.354, 15.164, 20.843], [-23.362, 10.968, 20.843], [-9.005, 9.43, 22.988], [-30.243, 15.304, 22.988], [-17.082, 12.786, 22.988], [-14.09, 8.591, 22.988], [-25.158, 16.143, 22.988], [-22.166, 11.947, 22.988], [-11.547, 9.01, 22.988], [-32.785, 14.884, 22.988], [-19.624, 12.367, 22.988], [-16.632, 8.171, 22.988], [-27.7, 15.723, 22.988], [-24.708, 11.528, 22.988], [-10.051, 6.912, 22.988], [-29.196, 17.821, 22.988], [-18.128, 10.269, 22.988], [-13.043, 11.108, 22.988], [-26.204, 13.626, 22.988], [-21.12, 14.465, 22.988], [-12.594, 6.493, 22.988], [-31.739, 17.402, 22.988], [-20.67, 9.849, 22.988], [-15.586, 10.689, 22.988], [-28.747, 13.206, 22.988], [-23.662, 14.045, 22.988]]}, "notes_on_the_results": {"warnings": ["The ceramic's highest atom, from which the height is taken, is one O that stands 0.26 Å higher than the top of the bare face. It needn't have risen alone."]}, "run_times": ["search of a film's placings with PET-MAD (192 atoms): 416 s on 16 vCPUs (AMD EPYC).", "r²SCAN+rVV10 relaxation of a slab, 5 runs (96 to 192 atoms): 91 to 778 s each on 16 vCPUs (AMD EPYC, Intel Xeon).", "r²SCAN+rVV10 levels of a slab (192 atoms): 567 s on 16 vCPUs (AMD EPYC)."]}